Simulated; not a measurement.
{"subject": "Segregation of B to the coincidence interface of Mo(110) with Ta-terminated WC-type TaN(0001)", "series": ["Guests at the coincidence interface of Mo(110) with Ta-terminated WC-type TaN(0001), in which the guest changes", "B at the interfaces of Mo (bcc), in which the other material or the faces that meet changes"], "method": "Plane-wave PAW r²SCAN, at a cutoff of 510 eV, with no spin–orbit coupling, zero-point energy or entropy. The periodic cell has 188 sites and one guest for every 1.05 nm² of the interface, 7.7 Å from its images. Its size is fixed, and its second interface, whose atoms are held, is 13.5 Å away across the Mo. The learned potential PET-MAD proposed forms at the interface from 108 starts. r²SCAN relaxed 8 of those forms, mostly the likeliest to be lowest. The perfect crystal, in a cell of 128 sites, was searched likewise. The starts had the guest both on sites and in holes, and an atom that it replaces goes to the perfect crystal. A guest beside a vacancy wasn't tried, and a large one may lie lower there. Nor was it tried on the sites of the TaN or inside that, where it may lie lower. Relaxations ran to 0.015 eV/Å, looser than the program's default, on 3 k-points with a Gaussian smearing of 0.25 eV. Each energy is a single point on 23 k-points, at a smearing of 0.15 eV, with a search for lower electronic states, extrapolated to no smearing. In those the program solves a few k-points and interpolates to the rest, which isn't its default, and the search's trials take a coarser mesh. The other cells' meshes are about as dense. The other methods are such single points on r²SCAN's lowest structures, scaled to their own volume of Mo: PBEsol (480 eV, lengths × 0.9932) and RPBE (480 eV, lengths × 1.008). Neighbours are an element's atoms up to 1.25 times as far as its nearest. A segregation energy is a form's energy less that of the guest's lowest form in the perfect crystal, so a negative one means that the interface binds it. Whether the guest would dissolve or precipitate isn't tested.", "known_errors": "In our tests on 6 cases at interfaces, twice the area moved the lowest segregation energy by 0.04 eV on average (8% of the mean size, and at most 0.11 eV), and the change in the work of separation by 0.07 eV on average (8% of the mean size, and at most 0.18 eV). Harder searches on other potentials found a form over 0.05 eV lower, in the bulk or at the interface, in none of 20 random cases, and on the faces in 4 of 20. None of those tests had a compound wire or SiO2. ", "lab_check": "Too few measurements could be compared to pass or fail our segregation energies at interfaces. Against the only one, a loosely measured enthalpy at Al's interface with Al₂O₃, r²SCAN bound the guest too weakly, by 57% of the measured size.", "clean_interface": {"method": "r²SCAN", "surface_cells_of_wire_and_partner": [15, 14], "angle_between_their_shortest_lattice_vectors_deg": 0.4, "wire_strain_percent": 0, "partner_principal_strains_percent": [1.4, -0.7], "wire_thickness_A": 13.5, "partner_thickness_A": 11.0, "wire_atoms_in_a_full_layer": 15, "wire_atoms_added_at_the_interface": 0, "wires_outer_layers": [{"atoms": 15, "spacing_from_the_partners_first_layer_A": 2.37}], "pairs_across_the_interface": {"Mo-N": {"shortest_A": 3.87}, "Mo-Ta": {"shortest_A": 2.72, "within_3.89_A": {"pairs_per_nm2": 53.2, "mean_A": 3.09}}}, "work_of_separation_J_m2": 5.8, "work_of_parting_one_layer_within_the_wire_J_m2": 6.04, "found_by": "learned potentials' searches over translations and the number of the wire's atoms, with the lowest forms relaxed in r²SCAN. The orientation and termination were chosen, and the interface was kept sharp."}, "in_the_perfect_crystal": [{"form": "interstitial", "r²SCAN": {"nearest_site_of_the_clean_cell_A": 1.58, "guest_to_neighbours_A": {"Mo": [1.98, 1.98, 2.2, 2.2, 2.21, 2.21]}, "guest_Voronoi_volume_A3": 9.6, "largest_move_of_the_host_A": 0.41, "guest_Bader_charge_e": -1.09}}, {"form": "in place of Mo", "r²SCAN": {"site_without_the_guest": {"neighbours": "14 Mo at a mean 2.91 Å", "Voronoi_volume_A3": 15.6}, "guest_off_that_site_A": 0.5, "guest_to_neighbours_A": {"Mo": [2.45, 2.45, 2.45, 2.46, 2.62, 3.01, 3.02, 3.03, 3.03]}, "guest_Voronoi_volume_A3": 14.9, "largest_move_of_the_host_A": 0.05, "guest_Bader_charge_e": -0.77, "above_the_lowest_eV": 0.35}}], "at_the_interface": [{"form": "interstitial, on the plane", "such_places_per_nm2": 0.95, "r²SCAN": {"nearest_site_of_the_clean_cell_A": 1.85, "guest_to_neighbours_A": {"Mo": [2.08, 2.09, 2.2], "Ta": [2.15, 2.16, 2.28]}, "guest_Voronoi_volume_A3": 10.1, "largest_move_of_the_host_A": 0.24, "guest_Bader_charge_e": -1.56, "segregation_energy_eV": -2.0}}, {"form": "interstitial, on the plane", "such_places_per_nm2": 0.95, "r²SCAN": {"nearest_site_of_the_clean_cell_A": 1.87, "guest_to_neighbours_A": {"Mo": [2.05, 2.13, 2.23], "Ta": [2.14, 2.18, 2.31]}, "guest_Voronoi_volume_A3": 10.2, "largest_move_of_the_host_A": 0.19, "guest_Bader_charge_e": -1.55, "segregation_energy_eV": -1.97}}, {"form": "interstitial, on the plane", "such_places_per_nm2": 0.95, "r²SCAN": {"nearest_site_of_the_clean_cell_A": 1.73, "guest_to_neighbours_A": {"Mo": [2.06, 2.1, 2.19], "Ta": [2.14, 2.17, 2.27]}, "guest_Voronoi_volume_A3": 10.0, "largest_move_of_the_host_A": 0.33, "guest_Bader_charge_e": -1.56, "segregation_energy_eV": -1.95}}, {"form": "interstitial, on the plane", "such_places_per_nm2": 0.95, "r²SCAN": {"nearest_site_of_the_clean_cell_A": 1.75, "guest_to_neighbours_A": {"Mo": [2.05, 2.22, 2.25], "Ta": [2.15, 2.19, 2.49]}, "guest_Voronoi_volume_A3": 10.5, "largest_move_of_the_host_A": 0.31, "guest_Bader_charge_e": -1.47, "segregation_energy_eV": -1.94}}, {"form": "interstitial, 0.2 Å from the plane", "such_places_per_nm2": 0.95, "r²SCAN": {"nearest_site_of_the_clean_cell_A": 1.67, "guest_to_neighbours_A": {"Mo": [2.06, 2.22, 2.31, 2.52], "Ta": [2.14, 2.21, 2.55]}, "guest_Voronoi_volume_A3": 10.6, "largest_move_of_the_host_A": 0.4, "guest_Bader_charge_e": -1.44, "segregation_energy_eV": -1.83}}, {"form": "in place of Mo, 0.8 Å from the plane", "such_places_per_nm2": 0.95, "r²SCAN": {"site_without_the_guest": {"neighbours": "10 Mo at a mean 2.90 Å and 3 Ta at a mean 2.98 Å", "Voronoi_volume_A3": 16.3}, "guest_off_that_site_A": 0.76, "guest_to_neighbours_A": {"Mo": [2.33, 2.39, 2.58, 2.65], "Ta": [2.49, 2.65, 2.66]}, "guest_Voronoi_volume_A3": 14.8, "largest_move_of_the_host_A": 0.16, "guest_Bader_charge_e": -0.99, "segregation_energy_eV": -0.46}}], "lowest_form": {"segregation_energy_eV": {"r²SCAN": -2.0, "PBEsol": -1.89, "RPBE": -1.79}, "agreement": "The methods agree on the sign. In r²SCAN, PBEsol and RPBE the interface binds the guest. They span 0.21 eV, or 10% of the largest."}, "cohesion": {"method": "The cell is parted between its two materials by 13 Å of vacuum, with a dipole correction, and relaxed. The change in the work of separation is the guest's energy on the faces less that in its lowest form at the interface (Rice and Wang's measure), so a positive one strengthens it and a negative one embrittles it. This is ideal brittle parting, with no plasticity, and it matters only as far as the guest gathers there. r²SCAN relaxed 5 of the potential's forms on the faces. The two materials stay joined at the cell's second interface.", "lab_check": "This sort missed its lab check, of the sign of a guest's effect on adhesion. With the guest in the lowest form that counted on either face, r²SCAN (in some cases r²SCAN+rVV10) had the right sign in 12 of 13 cases where it lowers a measured adhesion, and in 6 of 11 where it raises one (3 of 11 before we found values on oxides' faces unsound, and stopped counting them). With the guest kept on the wire's face those were 9 of 13 and 9 of 11. Most of the measurements are loose, and a bare face can be far more reactive than a real one.", "doubts": ["Some of these results are doubtful; see the notes after them."], "with_the_guest_on_the_face_of_the_wire": {"form": "added, 1.2 Å beyond the outermost plane of the face of Mo", "r²SCAN": {"guest_to_neighbours_A": {"Mo": [2.08, 2.08, 2.42, 2.42]}, "largest_move_of_the_host_A": 0.14, "guest_Bader_charge_e": -0.75, "change_in_work_function_eV": 0.19, "segregation_energy_eV": -1.75}, "change_in_work_of_separation_eV_per_guest": {"r²SCAN": 0.25, "PBEsol": 0.26, "RPBE": 0.27}, "at_this_coverage": {"r²SCAN": {"J_m2": 0.04, "percent_of_the_clean_work": 0.7}}, "agreement": "The methods agree on the sign. In r²SCAN, PBEsol and RPBE it raises the work of this parting, which isn't the easiest. They span 0.02 eV, or 7% of the largest."}, "with_the_guest_on_the_face_of_the_other_material": {"form": "added, 1.3 Å beyond the outermost plane of the face of TaN", "r²SCAN": {"guest_to_neighbours_A": {"Ta": [2.18, 2.18, 2.18]}, "largest_move_of_the_host_A": 0.06, "guest_Bader_charge_e": -1.27, "change_in_work_function_eV": 0.01, "segregation_energy_eV": -1.96}, "change_in_work_of_separation_eV_per_guest": {"r²SCAN": 0.04, "PBEsol": 0.42, "RPBE": 0.19}, "at_this_coverage": {"r²SCAN": {"J_m2": 0.01, "percent_of_the_clean_work": 0.1}}, "agreement": "In PBEsol and RPBE it raises the work of separation of the interface. In r²SCAN the value is within 0.05 eV of zero. They span 0.38 eV, or 90% of the largest."}, "notes_on_the_results": {"doubts": ["In r²SCAN, on the faces, the cell without the guest is magnetic, which may be an artefact."]}}, "structure": {"about": "The lowest form at the interface, relaxed in r²SCAN, in Å, from the guest outwards. The interface is normal to z.", "cell": [[0.0, 7.718, 0.0], [-13.643, 0.0, 0.0], [-0.869, -1.413, 24.556]], "atoms": "B 0.00 0.00 0.00; Mo -0.24 -1.65 -1.24; Mo -1.26 1.07 -1.27; Ta 0.11 1.71 1.30; Ta 1.18 -1.22 1.34; Mo 1.59 0.98 -1.17; Ta -1.82 -0.58 1.24; N 1.43 0.45 2.75; Mo 2.54 -1.58 -1.14; N -1.49 1.03 2.73; N -0.51 -1.73 2.75; Ta 3.07 0.94 1.27; Mo 0.68 -0.26 -3.40; Mo -2.94 -1.58 -1.12; Ta -0.86 -3.30 1.24; Ta -2.81 2.15 1.24; Mo 0.69 3.54 -1.18; Mo -2.05 -0.27 -3.39; Mo -0.21 2.33 -3.40; Mo -3.87 1.04 -1.10; Mo -2.04 3.58 -1.14; N 0.46 3.24 2.77; N 2.43 -2.35 2.77; Ta 0.14 1.55 4.16; Ta 2.09 3.73 1.28; Ta 1.11 -1.22 4.17; N -3.42 -1.23 2.72; Ta -1.81 -0.66 4.14; Mo -1.15 -2.85 -3.41; Mo 4.36 1.10 -1.17; Ta 4.05 -1.91 1.27; Mo 1.61 -2.82 -3.39; Mo 3.42 -0.23 -3.39; Mo 2.52 2.33 -3.41; Ta -4.73 -0.18 1.24; Ta -3.77 -2.87 1.24; N 3.39 2.59 2.73; Mo -2.98 2.34 -3.37; Mo 3.43 3.62 -1.14; N 4.36 -0.20 2.71; Ta 3.06 0.95 4.15; N -4.40 1.50 2.72; N -2.46 -3.95 2.73; Ta -2.79 2.08 4.14; Ta -0.84 -3.41 4.15; Mo 5.26 -1.43 -1.16; N 1.44 0.43 5.59; Mo -1.14 1.05 -5.61; Mo -0.22 -1.53 -5.61; Mo -4.77 -0.22 -3.34; Mo -3.87 -2.80 -3.34; N -1.49 0.99 5.59; N -0.52 -1.76 5.59; Mo 1.61 1.05 -5.60; Mo -5.67 -1.45 -1.09; Ta 5.03 3.01 1.26; Ta 4.04 -1.82 4.15; Mo -4.76 3.66 -1.09; Ta 2.09 -3.99 4.16; Ta 6.01 0.24 1.24; Mo 4.33 -2.79 -3.37; Ta -4.73 -0.16 4.14; Ta -3.76 -2.90 4.14; Mo 2.52 -1.52 -5.59; Ta -5.69 2.52 1.24; N 0.46 3.20 5.59; Mo -2.96 -1.52 -5.60; N 2.41 -2.34 5.60; Mo 5.25 2.36 -3.36; N -3.44 -1.24 5.59; N 5.35 -2.98 2.71; Mo 0.69 3.62 -5.61; Mo -6.58 1.16 -1.10; Mo -3.86 1.06 -5.59; N -6.35 -0.76 2.71; N -5.37 -3.49 2.72; Mo -2.05 3.62 -5.60; Mo -5.67 2.36 -3.34; Mo 6.16 -0.21 -3.35; N 3.39 2.60 5.59; N 4.36 -0.17 5.59; N 6.32 1.99 2.71; Mo 4.35 1.06 -5.59; Ta 0.13 1.55 7.03; Ta 5.01 3.12 4.15; Ta -6.66 -2.49 1.24; Ta 1.10 -1.22 7.03; N -4.41 1.50 5.59; Ta 5.99 0.36 4.14; Mo 6.16 3.74 -1.13; N -2.46 -3.98 5.59; Ta -1.82 -0.67 7.03; Mo 3.43 3.63 -5.59; Ta -5.71 2.58 4.14; Ta 3.06 0.96 7.03; Mo 5.25 -1.51 -5.58; Ta -2.79 2.08 7.03; Mo 0.69 -0.24 -7.82; Ta -0.85 -3.42 7.03; Mo -6.58 -2.78 -3.34; Mo -5.67 -1.51 -5.58; Mo -2.04 -0.23 -7.84; Mo -0.22 2.34 -7.83; Mo -4.77 3.63 -5.58; Ta -6.68 -2.39 4.14; N 5.34 -2.93 5.59; Ta 4.03 -1.82 7.03; Ta 2.08 -3.99 7.03; Mo -1.13 -2.81 -7.84; Mo 1.61 -2.81 -7.82; Ta -4.74 -0.16 7.03; Ta -3.76 -2.90 7.03; N -6.36 -0.73 5.59; N -5.38 -3.48 5.59; Mo 3.43 -0.23 -7.81; Mo 2.52 2.34 -7.81; N 1.42 0.46 8.44; N -0.52 -1.73 8.44; N -1.49 1.01 8.44; N 6.31 2.02 5.59; Mo -6.58 1.07 -5.58; Mo -2.95 2.35 -7.84; N 0.45 3.23 8.44; N 2.39 -2.32 8.44; Mo 6.16 3.64 -5.58; Mo -3.85 -2.79 -7.84; Mo -4.76 -0.22 -7.83; Ta 5.01 3.13 7.03; N -3.43 -1.25 8.45; Ta 5.98 0.36 7.04; Mo 4.35 -2.80 -7.81; Ta -5.71 2.58 7.03; N 3.37 2.61 8.44; N 4.35 -0.18 8.46; N -4.40 1.48 8.45; N -2.46 -3.97 8.44; Mo 5.26 2.35 -7.81; Mo -5.66 2.36 -7.82; Mo 6.17 -0.22 -7.81; Ta -6.69 -2.39 7.04; Ta 1.09 -1.13 9.91; Ta 0.12 1.65 9.92; Ta -1.82 -0.59 9.93; Mo -0.21 -1.53 -10.05; Mo -1.12 1.04 -10.06; Mo 1.62 1.04 -10.03; Ta 3.05 0.96 9.91; N 5.33 -2.97 8.47; Mo 2.54 -1.53 -10.01; Ta -0.85 -3.31 9.93; Ta -2.79 2.11 9.92; Mo -2.93 -1.51 -10.08; N -6.35 -0.77 8.47; N -5.38 -3.51 8.46; Mo 0.70 3.61 -10.03; N 6.31 1.98 8.47; Mo -3.83 1.08 -10.08; Ta 2.07 -3.94 9.90; Ta 4.03 -1.87 9.91; Mo -2.02 3.63 -10.08; Mo 7.08 -2.79 -7.82; Mo 4.35 1.07 -10.00; Ta -4.72 -0.22 9.93; Ta -3.75 -2.92 9.92; Mo 3.44 3.63 -10.00; Mo 5.26 -1.49 -10.02; Ta 5.01 3.04 9.92; Ta 6.00 0.25 9.93; Mo -5.65 -1.49 -10.06; Ta -5.69 2.48 9.93; Mo -4.74 3.65 -10.07; Ta -6.66 -2.51 9.93; Mo 0.72 -0.33 -12.23; Mo 6.17 3.66 -10.03; Mo 7.08 1.09 -10.05; Mo -0.18 2.24 -12.26; Mo 1.61 -2.87 -12.21; Mo 2.52 2.30 -12.22; Mo -2.86 -1.68 12.25; Mo 3.43 -0.25 -12.25; Mo -3.78 0.94 12.24; Mo -1.95 -4.29 12.26; Mo 4.35 -2.80 -12.26; Mo 5.27 2.38 -12.23; Mo -5.61 -1.54 12.25; Mo 6.18 -0.15 -12.22; Mo -5.65 2.47 -12.28; Mo -4.69 -4.16 12.25; Mo 7.09 -2.68 -12.24"}, "run_times": ["relaxations with the learned potential PET-MAD, which propose the guest's sites, 3 runs (128 to 188 atoms): 59 to 592 s each on 16 vCPUs (AMD EPYC).", "r²SCAN relaxation, 3 runs (128 to 129 atoms): 151 to 345 s each on 8 vCPUs (AMD EPYC).", "r²SCAN single point, with a search for lower electronic states, in the DFT code, 10 runs (128 to 189 atoms): 33 to 348 s each on one H200.", "PBEsol stresses of the perfect crystal, for its lattice, in the DFT code (1 atoms): 5 s on 16 vCPUs (AMD EPYC).", "PBEsol single point, with a search for lower electronic states, in the DFT code, 6 runs (129 to 189 atoms): 29 to 53 s each on one H200.", "PBEsol single point, with a search for lower electronic states, in the DFT code (128 atoms): 269 s on 16 vCPUs (AMD EPYC).", "RPBE stresses of the perfect crystal, for its lattice, in the DFT code (1 atoms): 4 s on 16 vCPUs (AMD EPYC).", "RPBE single point, with a search for lower electronic states, in the DFT code, 6 runs (129 to 189 atoms): 17 to 62 s each on one H200.", "RPBE single point, with a search for lower electronic states, in the DFT code (128 atoms): 164 s on 16 vCPUs (AMD EPYC).", "r²SCAN relaxation, 11 runs (188 to 189 atoms): 286 to 840 s each on 16 vCPUs (AMD EPYC, Intel Xeon).", "r²SCAN single point, with a search for lower electronic states, in the DFT code, 3 runs (188 to 189 atoms): 1,261 to 1,672 s each on 16 vCPUs (AMD EPYC).", "r²SCAN relaxation, 6 runs (188 to 189 atoms): 19 to 28 s each on one H200."]}